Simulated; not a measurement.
{"formula": "YbMgGa4", "space_group": "P-6m2", "property": "Seebeck coefficient against doping and temperature", "of": {"carriers": "electrons"}, "method": {"name": "Boltzmann equation at a constant relaxation time, on r²SCAN's bands with spin–orbit coupling", "program": "The DFT code and BoltzTraP2 26.3.1", "known_error": "In our tests on six undoped semimetals at 300 K, it had the wrong sign in four, and missed the measured coefficients by 9 to 177 μV/K. In later tests with the DFT code on ScAs and WSi₂, whose bands overlap by over 1 eV, it had the right signs, and missed their small coefficients by up to 7 μV/K. Our only test on a doped crystal whose bands overlap by over 0.1 eV in r²SCAN was Cu₃SbSe₄, which is really a semiconductor, and there it missed measured coefficients by up to 340 μV/K."}, "notes": ["Each mass is that of one parabolic band with as many electrons and the same conductivity or Seebeck coefficient. Those are of the electrons alone, and count the undoped crystal's own among them.", "The values without an axis are for grains of all orientations side by side.", "While one sign of carrier conducts, the coefficient depends on how the relaxation time changes with energy, and not on its length. The second set of values has scattering in proportion to the density of states, which in doped crystals missed measurements by more, nearly always falling short, and sometimes had the wrong sign. Among undoped semimetals it had the measured sign in CoSi, NbP, NbAs, TaAs and ScAs, but on r²SCAN's bands not in Fe₂VAl.", "Doping only moves the Fermi level in the static crystal's bands, which is crude at 10²¹ per cm³. Phonon drag and polarons are left out, and whether the crystal can be so doped or so heated isn't calculated.", "The remaining notes are on the crystal's structure and ground state.", "r²SCAN binds trivalent Yb too weakly, by about 0.6 eV for each Yb atom beyond its usual error, and divalent YbCl₂ by 0.4, in our tests against measurement. It also puts Yb's filled 4f levels too high, which narrows the gap of a compound of divalent Yb or closes it."], "caution": "Some of these results are doubtful; see the notes after them.", "values": {"net_doping_per_cm3": [1e+18, 1e+19, 1e+20, 1e+21], "seebeck_coefficient_microvolt_per_K": {"300 K": [-32, -32, -32, -27], "600 K": [-54, -54, -53, -46], "900 K": [-64, -63, -63, -57]}, "seebeck_coefficient_with_scattering_by_density_of_states_microvolt_per_K": {"300 K": [-40, -40, -40, -36], "600 K": [-74, -74, -73, -64], "900 K": [-83, -83, -82, -73]}, "seebeck_coefficient_by_axis_microvolt_per_K": {"a": {"300 K": [-36, -36, -35, -29], "600 K": [-59, -59, -58, -50], "900 K": [-68, -68, -68, -61]}, "c": {"300 K": [-14, -14, -14, -13], "600 K": [-23, -23, -23, -17], "900 K": [-29, -28, -28, -26]}}, "conductivity_over_relaxation_time_1e18_per_ohm_m_s": {"300 K": [150, 150, 150, 200], "600 K": [170, 170, 180, 210], "900 K": [210, 210, 210, 230]}, "conductivity_over_relaxation_time_by_axis_1e18_per_ohm_m_s": {"a": {"300 K": [190, 190, 200, 260], "600 K": [220, 220, 230, 270], "900 K": [270, 270, 280, 310]}, "c": {"300 K": [68, 69, 69, 79], "600 K": [72, 72, 73, 78], "900 K": [76, 76, 76, 79]}}, "undoped_seebeck_coefficient_microvolt_per_K": {"300 K": -32, "600 K": -54, "900 K": -64}, "undoped_seebeck_coefficient_with_scattering_by_density_of_states_microvolt_per_K": {"300 K": -40, "600 K": -74, "900 K": -83}, "undoped_seebeck_coefficient_by_axis_microvolt_per_K": {"a": {"300 K": -36, "600 K": -59, "900 K": -68}, "c": {"300 K": -14, "600 K": -23, "900 K": -29}}, "undoped_conductivity_over_relaxation_time_1e18_per_ohm_m_s": {"300 K": 150, "600 K": 170, "900 K": 210}, "undoped_conductivity_over_relaxation_time_by_axis_1e18_per_ohm_m_s": {"a": {"300 K": 190, "600 K": 220, "900 K": 270}, "c": {"300 K": 68, "600 K": 72, "900 K": 76}}, "undoped_carriers_of_each_sign_per_cm3": {"300 K": 1.2e+21, "600 K": 1.6e+21, "900 K": 2.1e+21}, "fermi_level_above_the_conduction_band_bottom_eV": {"300 K": [0.21, 0.21, 0.22, 0.28], "600 K": [0.24, 0.24, 0.25, 0.29], "900 K": [0.29, 0.29, 0.3, 0.33]}, "conductivity_mass_in_electron_masses": {"300 K": [0.39, 0.39, 0.39, 0.39], "600 K": [0.39, 0.39, 0.39, 0.39], "900 K": [0.39, 0.39, 0.39, 0.39]}, "seebeck_mass_in_electron_masses": {"300 K": [2.1, 2.1, 2.2, 2.1], "600 K": [2.0, 2.0, 2.0, 1.9], "900 K": [1.8, 1.8, 1.8, 1.7]}, "highest_power_factor_over_relaxation_time_1e10_W_per_m_K2_s": {"300 K": 16, "600 K": 50, "900 K": 83}, "doping_at_that_power_factor_per_cm3": {"300 K": 1e+20, "600 K": 1e+17, "900 K": 1e+17}, "seebeck_coefficient_at_that_power_factor_microvolt_per_K": {"300 K": -32, "600 K": -54, "900 K": -64}, "overlap_of_these_bands_eV": 1.17}, "structure": {"cell": {"a": 4.352, "c": 6.931}, "sites": [["Yb", "1a", 0, 0, 0], ["Mg", "1b", 0, 0, 0.5], ["Ga", "2h", "1/3", "2/3", 0.2118], ["Ga", "2i", "2/3", "1/3", 0.3027]], "relaxed_in": "r²SCAN", "starting_structure": "a calculated one from the Open Quantum Materials Database"}, "ground_state": {"method": "r²SCAN", "program": "dft", "energy_above_hull_meV_per_atom": 0, "magnetic_order": "none"}, "notes_on_the_results": {"notes": ["The undoped crystal's own electrons and holes change the coefficient by 10 μV/K or more up to 10²¹ per cm³ at 300 K, up to 10²¹ at 600 K and up to 10²¹ at 900 K, and the second set's often at heavier doping and lower temperature too. Those values hang on the overlap, and on giving electrons and holes the same relaxation time. r²SCAN can close a real gap. HSE06 gives these bands no gap.", "The bands have an overlap of 1.17 eV, against an overlap of 1.40 eV without spin–orbit coupling. A narrow gap or an overlap can change much with the method, and these results with it. r²SCAN puts empty f bands too low and filled ones too high, so these results would be unreliable if the narrow f bands of Yb lay near a band edge, which this calculation doesn't tell.", "Within 0.3 eV of their bottom, the conduction bands have minima at a point near k = (0.47, 0.03, 0) (6 valleys, in one spin–orbit branch). Here k is in the reciprocal axes of the conventional cell. Valleys with a barrier of under 15 meV between them count as one. Where the coupling parts the spins, a valley that is named for a point may lie beside it.", "BoltzTraP2 interpolated the bands from 754 k-points that symmetry leaves distinct, and misses further points in and around the overlap by about 4 meV.", "If the real crystal has a gap, even HSE06 may leave it too narrow or closed, since the structure was relaxed without one, which can move the bonds that set it.", "The undoped values hang on the overlap, and the coefficient above all on the assumption that electrons and holes have the same relaxation time.", "The highest power factor is sought among the dopings of 10¹⁷ to 10²¹ per cm³ that give the coefficient the carriers' own sign, and leave the Fermi level within 0.5 eV of the overlap. At 600 and 900 K it is still rising at one of those limits. At 300, 600 and 900 K its coefficient is under 100 μV/K in size, so the carriers' own conduction of heat would leave a poor thermoelectric."]}, "run_times": {"this_property": ["r²SCAN+SOC single point with band energies, 4 runs (6 atoms, 600 k-points): from 14 s (bands at 48 k-points) to 46 s (bands at 248 k-points) on 16 vCPUs (AMD EPYC), summing to 2.2 min.", "BoltzTraP2, band interpolation and Boltzmann transport (6 atoms, 28 bands, 754 irreducible k-points): 74 s on 4 vCPUs (AMD EPYC).", "BoltzTraP2, band interpolation and search for valleys (6 atoms, 28 bands, 754 irreducible k-points): 46 s on 4 vCPUs (AMD EPYC).", "Together these used 43 vCPU-minutes."]}}